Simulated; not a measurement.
{"material": "amorphous SiO₂/largely crystalline HfO₂ with an oxide layer of 75% P and 25% Y", "family": "dipole layers between amorphous silica and largely crystalline hafnia", "design": {"dopant": "P", "codopant": "Y", "share": 25}, "added_cations_1e14_per_cm2": {"P": 5.44, "Y": 1.81}, "method": "Learned potentials made this structure. NEP89 quenched the two films, and PET-MAD relaxed them, and then, with every mass set to 25 u, melted the middle of the stack at 5000 K, held it at 3200 K for 4.5 ps, cooled it to 1400 K in 9 ps and then to 100 K, and relaxed it. r²SCAN at 500 eV (PAW, Γ point, dipole correction) then relaxed it for up to 12 steps, towards 0.12 eV/Å. Atoms tagged 0 stayed where the potentials put them, and those tagged 2 moved as one body. The undoped stacks' and crystalline oxides' values were calculated beforehand in the DFT code, with the same PAW files. A threshold shift is the vacuum step of a blank, which is the same stack with a layer of HfO₂, less this stack's. Each film's order is measured by the strongest Bragg peak of its outermost 12 cations, which is 1 in a perfect crystal. With only that many atoms, even a glass has a sizeable peak by chance. They are mostly atoms that are held during the melt, so either film can be less ordered nearer the layer. A cell counts only if a chain of bonds to oxygen joins the silica to the hafnia. By our own rule, a bond is within 1.25 times the sum of two covalent radii, or 3.1 Å for Ag, Cd, Hg, Tl, Pb, Bi and Po. This test wasn't applied to the blank's cells, or to those of the check against measurements. In trials with P alone, no chain of bonds joined the silica to the hafnia in 3 of 16 cells. The shift of such a cell is that of two separate faces with the oxide between them, and not of a bonded gate stack.", "check_against_measurements": "This method missed its check: for six elements, differences between mean shifts were 0.32 V off, where 0.25 was allowed and predicting no change gives 0.44. That supports a large change's direction, and not its size. The other quantities are unchecked. No measured shift was compared for P. Measured with Y alone, in other stacks: −0.14 V for 0.1 nm of its oxide, and −0.22 V for 0.7 nm (Zheng et al., IEEE Transactions on Electron Devices, 2022).", "limits": "There is no silicon channel, gate metal or fixed charge, and the layer was put at the interface by hand. The potentials have no explicit long-range electrostatics. PET-MAD's energies favour large dipoles more than r²SCAN's do, so it probably exaggerates differences between layers. The slab's free faces can set its gap. The melt's height is fixed by an assumed volume for each oxide, which the added thickness mostly repeats.", "zero_of_the_shifts": "The blank only adds HfO₂ to HfO₂, which should shift nothing, yet its vacuum step lies 0.26 ± 0.05 V from that of the stack with no layer, for an unknown cause. So the zero of these shifts is unsure by about that much, and those from the blank were mostly more negative than the measured ones.", "threshold_shift_of_all_cells_V": {"mean": -0.42, "standard_error": 0.111, "cells": 114, "mean_from_the_stack_with_no_layer": -0.139}, "r2SCAN": {"vacuum_step_hafnia_less_silica_eV": -2.488, "slab_gap_eV": 2.875, "highest_filled_state_shares": {"O": 0.92, "Si": 0.01, "Hf": 0.0, "P": 0.0, "Y": 0.06}, "lowest_empty_state_shares": {"O": 0.39, "Si": 0.0, "Hf": 0.61, "P": 0.0, "Y": 0.0}, "threshold_shift_V": 0.56, "largest_force_left_eV_per_angstrom": 0.334, "dopants": {"P": {"effective_coordination_number": 3.84, "oxygen_bond_angstrom": 1.535, "share_of_its_oxygens_on_Si": 0.1, "share_of_its_oxygens_on_Hf": 0.57}, "Y": {"effective_coordination_number": 4.26, "oxygen_bond_angstrom": 2.206, "share_of_its_oxygens_on_Si": 0.2, "share_of_its_oxygens_on_Hf": 0.2}}, "strongest_Bragg_peak_of_the_outermost": {"Hf": 1.0, "Si": 0.71}, "fewest_bonds_to_cut_to_part_the_films": 4, "Si_O_Si_bridges": 46, "oxygens_on_one_Si": 4, "O_O_bonds": 0}, "structure_from_the_learned_potentials": {"cell_angstrom": [10.5, 10.5, 30.0], "elements": "O O O O Si O O Si Si Si O O Si O O O O Si Si O O O O O Si Si O Si O O O O O Si Si Si O Si Si Si Si O O O O O O Si O O O O O O O O O O Si Si Si O O Si O O Si O O O Si O O O O O Hf O O Hf O O O O Hf O O O O O O O Hf O Hf O Hf O O Hf O O Hf Hf Hf Hf O Hf Hf O O Hf O O Hf O O O O O O Hf Hf O Hf O O O O O Hf Hf Hf O O Hf O Hf O O Hf O O O O O P O O O P O P O O O O O P P P Y O O O O Y O O O", "tags": "10110100000110001001000101100101011111111000110110010101111011101001000121111222212212211111221112221112111221121212212121112112121222221221122211111111111111111111111111", "positions_angstrom": [[1.241, 5.797, 10.646], [8.428, 9.501, 7.337], [1.37, 2.637, 9.407], [9.716, 3.412, 14.073], [6.46, 1.243, 5.86], [8.065, 6.696, 11.389], [7.334, 5.438, 5.577], [0.918, 10.482, 6.374], [5.293, 10.36, 8.105], [8.407, 6.592, 6.036], [3.147, 2.494, 5.943], [9.412, 4.483, 11.814], [7.044, 7.921, 11.116], [2.041, 4.934, 5.914], [6.105, 4.55, 7.827], [6.341, 0.931, 7.453], [4.938, 0.001, 9.693], [0.314, 2.493, 8.187], [7.405, 8.448, 8.032], [3.267, 7.643, 10.134], [0.814, 1.424, 7.097], [8.409, 8.034, 5.205], [5.873, 8.886, 7.644], [4.657, 5.367, 9.87], [0.693, 5.272, 6.781], [4.166, 0.42, 11.083], [2.93, 1.494, 11.084], [3.574, 0.929, 5.989], [9.287, 2.164, 8.58], [5.39, 2.854, 9.762], [3.861, 0.274, 7.464], [3.533, 9.62, 11.804], [2.281, 0.068, 5.476], [0.36, 9.355, 9.113], [1.763, 6.234, 12.133], [0.059, 4.081, 12.921], [6.458, 3.269, 12.266], [0.378, 6.342, 9.408], [9.19, 1.268, 9.971], [8.574, 5.283, 10.717], [2.44, 8.701, 11.07], [7.872, 6.982, 7.528], [10.147, 10.115, 5.426], [5.003, 0.852, 5.19], [5.471, 0.7, 12.069], [10.423, 7.877, 9.525], [0.218, 3.897, 7.446], [6.738, 2.977, 10.746], [1.587, 9.705, 10.122], [9.927, 5.966, 6.01], [1.153, 6.205, 8.009], [5.56, 7.35, 11.323], [7.592, 0.254, 5.2], [1.581, 7.867, 12.168], [3.555, 4.084, 7.954], [7.716, 1.637, 10.522], [3.379, 5.969, 12.122], [7.427, 4.327, 10.145], [1.406, 2.163, 10.972], [6.264, 4.364, 6.195], [4.242, 6.538, 10.856], [9.577, 10.269, 9.47], [9.488, 5.544, 9.414], [4.898, 4.13, 8.868], [10.397, 1.483, 11.067], [6.743, 2.852, 5.746], [3.355, 4.049, 6.328], [1.287, 3.243, 12.164], [0.94, 9.397, 7.578], [4.732, 4.597, 5.64], [8.635, 9.6, 5.728], [7.382, 8.493, 9.644], [4.545, 9.523, 22.994], [5.395, 9.917, 19.894], [5.317, 2.214, 20.049], [8.431, 4.24, 21.1], [9.684, 4.287, 19.457], [7.314, 0.777, 24.754], [2.016, 9.521, 22.788], [0.774, 2.524, 24.376], [7.314, 7.779, 24.766], [8.004, 2.496, 18.994], [7.314, 4.272, 24.76], [4.87, 4.277, 24.802], [4.061, 0.821, 19.206], [4.87, 7.771, 24.805], [4.549, 2.526, 22.989], [8.527, 6.063, 19.147], [0.122, 9.48, 19.076], [8.418, 7.854, 21.081], [3.2, 4.307, 21.13], [3.868, 7.542, 17.622], [6.019, 2.524, 24.383], [9.792, 9.523, 22.997], [4.473, 4.169, 19.534], [2.915, 5.727, 18.925], [7.042, 2.66, 20.801], [4.872, 0.776, 24.805], [7.265, 6.032, 22.805], [6.017, 9.523, 24.386], [0.66, 7.612, 20.565], [3.18, 7.714, 21.036], [9.652, 0.674, 19.408], [0.769, 6.024, 24.379], [1.679, 2.453, 20.705], [1.664, 9.429, 20.641], [0.571, 0.655, 20.932], [3.431, 7.774, 23.274], [6.013, 6.025, 24.386], [0.631, 4.233, 21.04], [9.337, 1.237, 17.365], [8.678, 7.775, 23.287], [0.123, 2.455, 19.33], [7.264, 9.525, 22.801], [7.075, 6.114, 20.577], [4.548, 6.026, 22.986], [10.126, 4.278, 24.807], [8.212, 0.758, 21.045], [2.067, 7.777, 24.752], [2.976, 9.564, 19.143], [9.794, 6.027, 22.993], [1.761, 5.889, 20.678], [7.141, 9.358, 20.759], [3.109, 0.806, 21.116], [3.434, 4.275, 23.271], [0.491, 5.631, 19.022], [6.458, 8.079, 18.202], [2.021, 2.526, 22.788], [5.917, 7.737, 21.002], [2.067, 4.271, 24.745], [4.537, 8.049, 19.486], [3.436, 0.774, 23.271], [8.682, 4.276, 23.286], [10.127, 0.775, 24.805], [9.796, 2.528, 22.993], [0.772, 9.521, 24.378], [1.381, 7.251, 17.461], [8.684, 0.775, 23.283], [2.067, 0.772, 24.742], [5.971, 4.377, 20.936], [10.182, 7.455, 18.687], [2.018, 6.03, 22.792], [10.125, 7.772, 24.81], [7.269, 2.53, 22.799], [7.895, 9.962, 18.8], [4.4, 9.783, 16.207], [8.52, 2.501, 17.483], [5.337, 3.76, 17.58], [8.81, 8.223, 17.291], [5.79, 7.757, 15.361], [5.569, 9.228, 15.541], [7.571, 0.889, 13.46], [6.557, 10.466, 12.918], [5.724, 9.838, 14.09], [9.215, 3.828, 17.385], [7.27, 2.388, 16.564], [6.98, 9.732, 16.361], [6.805, 4.913, 15.265], [2.73, 6.509, 17.491], [7.533, 8.977, 17.615], [5.599, 2.488, 16.711], [5.57, 5.91, 16.485], [3.139, 5.565, 16.406], [5.457, 5.991, 19.185], [0.898, 5.479, 13.255], [7.16, 9.252, 12.12], [7.476, 3.257, 14.12], [5.202, 1.31, 17.572], [5.243, 2.521, 15.287], [2.956, 2.583, 19.114]]}, "structure_after_r2SCAN": {"cell_angstrom": [10.5, 10.5, 30.0], "elements": "O O O O Si O O Si Si Si O O Si O O O O Si Si O O O O O Si Si O Si O O O O O Si Si Si O Si Si Si Si O O O O O O Si O O O O O O O O O O Si Si Si O O Si O O Si O O O Si O O O O O Hf O O Hf O O O O Hf O O O O O O O Hf O Hf O Hf O O Hf O O Hf Hf Hf Hf O Hf Hf O O Hf O O Hf O O O O O O Hf Hf O Hf O O O O O Hf Hf Hf O O Hf O Hf O O Hf O O O O O P O O O P O P O O O O O P P P Y O O O O Y O O O", "tags": "10110100000110001001000101100101011111111000110110010101111011101001000121111222212212211111221112221112111221121212212121112112121222221221122211111111111111111111111111", "positions_angstrom": [[1.327, 5.805, 10.65], [8.428, 9.501, 7.337], [1.43, 2.594, 9.351], [10.123, 3.118, 14.0], [6.46, 1.243, 5.86], [8.12, 6.625, 11.404], [7.334, 5.438, 5.577], [0.918, 10.482, 6.374], [5.293, 10.36, 8.105], [8.407, 6.592, 6.036], [3.147, 2.494, 5.943], [9.407, 4.378, 11.952], [7.09, 7.831, 11.103], [2.041, 4.934, 5.914], [6.105, 4.55, 7.827], [6.341, 0.931, 7.453], [4.987, -0.018, 9.711], [0.314, 2.493, 8.187], [7.405, 8.448, 8.032], [3.303, 7.63, 10.147], [0.814, 1.424, 7.097], [8.409, 8.034, 5.205], [5.873, 8.886, 7.644], [4.644, 5.32, 9.91], [0.693, 5.272, 6.781], [4.224, 0.367, 11.104], [3.005, 1.454, 11.07], [3.574, 0.929, 5.989], [9.287, 2.164, 8.58], [5.418, 2.828, 9.708], [3.861, 0.274, 7.464], [3.556, 9.586, 11.824], [2.281, 0.068, 5.476], [0.385, 9.333, 9.112], [1.815, 6.248, 12.141], [0.258, 4.014, 12.888], [6.464, 3.174, 12.201], [0.425, 6.327, 9.43], [9.231, 1.254, 9.96], [8.635, 5.199, 10.779], [2.463, 8.692, 11.066], [7.872, 6.982, 7.528], [10.147, 10.115, 5.426], [5.003, 0.852, 5.19], [5.512, 0.564, 12.153], [10.444, 7.856, 9.542], [0.218, 3.897, 7.446], [6.759, 2.927, 10.685], [1.622, 9.689, 10.111], [9.927, 5.966, 6.01], [1.153, 6.205, 8.009], [5.606, 7.28, 11.312], [7.592, 0.254, 5.2], [1.596, 7.872, 12.168], [3.555, 4.084, 7.954], [7.748, 1.582, 10.51], [3.431, 5.999, 12.178], [7.508, 4.265, 10.14], [1.497, 2.139, 10.906], [6.264, 4.364, 6.195], [4.265, 6.517, 10.872], [9.613, 10.254, 9.486], [9.583, 5.459, 9.507], [4.898, 4.13, 8.868], [10.457, 1.51, 11.044], [6.743, 2.852, 5.746], [3.355, 4.049, 6.328], [1.448, 3.308, 12.004], [0.94, 9.397, 7.578], [4.732, 4.597, 5.64], [8.635, 9.6, 5.728], [7.409, 8.461, 9.655], [5.014, 8.64, 22.523], [5.908, 9.094, 19.339], [5.811, 1.317, 19.468], [8.898, 3.316, 20.671], [10.151, 3.402, 19.044], [7.783, -0.106, 24.283], [2.485, 8.638, 22.317], [1.243, 1.64, 23.905], [7.783, 6.896, 24.294], [8.465, 1.731, 18.506], [7.783, 3.389, 24.289], [5.34, 3.394, 24.331], [4.613, -0.069, 18.467], [5.34, 6.888, 24.334], [5.019, 1.642, 22.518], [8.95, 5.18, 18.765], [0.601, 8.626, 18.608], [8.899, 7.006, 20.611], [3.664, 3.42, 20.67], [4.271, 6.598, 17.202], [6.488, 1.641, 23.912], [10.262, 8.64, 22.526], [4.936, 3.299, 19.086], [3.299, 4.73, 18.404], [7.498, 1.767, 20.318], [5.341, -0.107, 24.334], [7.734, 5.149, 22.334], [6.487, 8.64, 23.915], [1.14, 6.756, 20.133], [3.648, 6.842, 20.572], [10.128, -0.191, 18.911], [1.238, 5.141, 23.908], [2.198, 1.536, 20.208], [2.152, 8.594, 20.167], [1.018, -0.213, 20.47], [3.9, 6.89, 22.803], [6.483, 5.141, 23.915], [1.116, 3.334, 20.576], [9.686, 0.419, 16.859], [9.147, 6.892, 22.816], [0.618, 1.566, 18.848], [7.733, 8.642, 22.33], [7.474, 5.254, 20.155], [5.017, 5.142, 22.515], [10.595, 3.394, 24.336], [8.695, -0.099, 20.558], [2.536, 6.894, 24.281], [3.44, 8.711, 18.674], [10.263, 5.144, 22.522], [2.223, 5.011, 20.21], [7.612, 8.51, 20.3], [3.589, -0.085, 20.613], [3.903, 3.392, 22.8], [0.909, 4.79, 18.618], [6.906, 7.132, 17.649], [2.49, 1.643, 22.317], [6.392, 6.952, 20.573], [2.536, 3.388, 24.274], [4.992, 7.218, 19.038], [3.905, -0.109, 22.8], [9.151, 3.393, 22.815], [10.596, -0.108, 24.334], [10.266, 1.644, 22.522], [1.242, 8.638, 23.907], [1.785, 6.403, 17.081], [9.153, -0.108, 22.812], [2.536, -0.112, 24.271], [6.441, 3.463, 20.482], [10.589, 6.592, 18.305], [2.487, 5.147, 22.321], [10.594, 6.889, 24.338], [7.738, 1.646, 22.328], [8.4, 9.003, 18.359], [4.966, 9.125, 16.538], [9.01, 1.756, 17.001], [5.969, 3.331, 17.204], [9.289, 7.332, 16.792], [5.818, 7.39, 14.864], [5.902, 8.755, 15.444], [7.721, 0.716, 13.374], [6.62, 10.332, 12.95], [5.846, 9.804, 14.264], [9.82, 3.012, 16.957], [7.769, 1.892, 16.056], [7.447, 8.942, 15.994], [7.459, 4.744, 14.899], [3.094, 5.603, 17.047], [8.016, 8.046, 17.165], [6.134, 2.139, 16.23], [5.773, 5.323, 15.728], [3.421, 4.749, 15.867], [5.768, 5.213, 18.973], [0.965, 5.461, 13.25], [7.169, 9.086, 12.196], [7.919, 3.072, 13.757], [5.633, 0.905, 16.909], [5.727, 2.479, 14.858], [3.456, 1.679, 18.611]]}, "notes_on_the_results": {"note": "This is one small cell. Its step scatters from cell to cell by 0.6 to 1.2 V, depending on the layer, so only the mean of many is a prediction. A state's shares are as the DFT code divides it among the atoms, and another division would give other shares. In 26 of the 114 cells in the mean, cutting 3 bonds or fewer would part the two films. The other 88 have a mean shift of −0.44 ± 0.13 V."}, "run_times": ["melt and quench of 2 cells with the learned potential PET-MAD, 64 runs (170 atoms): 2,610 to 5,539 s each on 4 vCPUs (AMD EPYC, Intel Xeon).", "r²SCAN relaxation, 128 runs (170 atoms): 126 to 662 s each on 16 vCPUs (AMD EPYC, Intel Xeon).", "HSE06 single point, 3 runs (170 atoms): 481 to 887 s each on 16 vCPUs (AMD EPYC, Intel Xeon)."]}